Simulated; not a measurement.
{"formula": "HfTe3", "space_group": "P2_1/m", "property": "lattice thermal conductivity", "of": {"temperature_K": 600}, "method": {"name": "the phonons' Boltzmann equation with three-phonon, four-phonon and isotope scattering but none by electrons, and wave-like tunnelling between branches, on forces from r²SCAN+rVV10", "program": "The DFT code, phono3py 4.13 and FourPhonon 1.3, with our own scripts for the force constants", "known_error": "In our test on six metals, against the lattice's part in published calculations that have the electrons' scattering, three came within 15% and three were about 2 to 4 times too high, and four carbides and nitrides that we checked for their high values were 4 to 9 times too high."}, "notes": ["The conductivity is a mean over directions, for the perfect lattice as it is at 0 K, whether or not that survives to this temperature.", "The force constants were fitted to the forces in 178 randomly displaced supercells, without the long-range forces of Born charges, which need a gap.", "Across weak bonds the value is the least sure: in three layered crystals, other random supercells moved it by 11 to 24%, and the ratio of the best direction to the worst by up to 37%.", "The strongest bonds set the cubic forces' share, which says little of a loosely held atom.", "The carriers' medians are weighted by the heat that each mode carries, and that of the free path needn't be the product of the other two. These medians follow whichever modes still carry the heat, so more scattering can raise them.", "The carriers' speed along a direction is only its part that way, and the figures that name no direction are of the mean.", "Branches are counted from the lowest at each wavevector.", "The phonons' mesh has 1,309 wavevectors, and a listed mode's share of the heat is that of all its equivalent wavevectors together. The modes nearest Γ also stand for the longer waves that the mesh misses, so their shares, and those of the lowest frequencies, depend on the mesh.", "Tunnelling between branches is in the conductivity, and is left out of the shares of the heat and of the medians. Tunnelling isn't calculated again for any figure in grains, with one isotope or without four-phonon scattering.", "The grains' walls are taken to scatter every phonon.", "The heat capacity and the diffusivity too are the vibrations' alone.", "The supercells' electrons are smeared by 0.2 eV, which weakens any anomaly that comes from the Fermi surface.", "Wavevectors q are in the reciprocal axes of the conventional cell.", "The values leave out spin–orbit coupling."], "caution": "Some of these results are doubtful; see the notes after them.", "values": {"conductivity_W_per_m_K": 1.8, "conductivity_by_axis_W_per_m_K": {"a": 1.9, "b": 3.1, "c": 0.44}, "principal_conductivities_W_per_m_K": [0.42, 1.9, 3.1], "isotopically_pure_conductivity_W_per_m_K": 1.8, "conductivity_in_100_nm_grains_W_per_m_K": 1.5, "lattice_thermal_diffusivity_mm2_per_s": 1.3, "isochoric_heat_capacity_MJ_per_m3_K": 1.41, "heat_carriers": {"median_free_path_nm": 15, "median_speed_km_per_s": 1.7, "median_lifetime_ps": 7.9, "percent_of_heat_capacity_that_carries_half_the_heat": 2.6}, "heat_carriers_along_the_best_direction": {"median_speed_km_per_s": 1.4, "median_lifetime_ps": 7.3, "percent_of_heat_capacity_that_carries_half_the_heat": 2.2}, "heat_carriers_along_the_worst_direction": {"median_speed_km_per_s": 0.99, "median_lifetime_ps": 36, "percent_of_heat_capacity_that_carries_half_the_heat": 0.1}, "frequency_below_which_heat_is_carried_cm-1": {"50%": 40, "90%": 92}, "percent_of_heat_by_frequency_cm-1": {"0 to 20": 19, "20 to 40": 31, "40 to 60": 20, "60 to 80": 15, "80 to 100": 6, "100 to 120": 4, "over 120": 4}, "percent_of_heat_by_branch": {"1": 26, "2": 23, "3": 20, "4": 6, "5": 3, "6": 3, "7 to 24": 20}, "modes_that_carry_the_most_heat": [{"branch": 3, "at": "q = (0, 1/17, 0)", "equivalent_wavevectors": 2, "frequency_cm-1": 17, "speed_km_per_s": 3.3, "lifetime_ps": 55, "percent_of_heat": 1.9}, {"branch": 3, "at": "q = (0, 1/17, 1/7)", "equivalent_wavevectors": 4, "frequency_cm-1": 19, "speed_km_per_s": 2.9, "lifetime_ps": 29, "percent_of_heat": 1.2}, {"branch": 2, "at": "q = (0, 1/17, 1/7)", "equivalent_wavevectors": 4, "frequency_cm-1": 12, "speed_km_per_s": 1.7, "lifetime_ps": 80, "percent_of_heat": 1.2}, {"branch": 2, "at": "q = (1/11, 0, 0)", "equivalent_wavevectors": 2, "frequency_cm-1": 7, "speed_km_per_s": 1.4, "lifetime_ps": 160, "percent_of_heat": 1.0}, {"branch": 3, "at": "q = (1/11, 1/17, 0)", "equivalent_wavevectors": 4, "frequency_cm-1": 22, "speed_km_per_s": 3.3, "lifetime_ps": 16, "percent_of_heat": 0.9}, {"branch": 3, "at": "q = (0, 0, 1/7)", "equivalent_wavevectors": 2, "frequency_cm-1": 12, "speed_km_per_s": 2.3, "lifetime_ps": 58, "percent_of_heat": 0.9}, {"branch": 3, "at": "q = (1/11, 1/17, −1/7)", "equivalent_wavevectors": 4, "frequency_cm-1": 23, "speed_km_per_s": 3.0, "lifetime_ps": 17, "percent_of_heat": 0.8}, {"branch": 1, "at": "q = (0, 1/17, 0)", "equivalent_wavevectors": 2, "frequency_cm-1": 7, "speed_km_per_s": 1.4, "lifetime_ps": 130, "percent_of_heat": 0.8}], "heat_capacity_weighted_anharmonic_linewidth_percent_of_frequency": 3.3, "cubic_forces_at_classical_thermal_displacements_percent_of_harmonic": 26, "four_phonon_percent_of_heat_carrying_phonons_scattering": 9, "tunnelling_percent_of_conductivity": 5}, "structure": {"cell": {"a": 5.891, "b": 3.918, "c": 10.19, "beta": 98.04}, "sites": [["Hf", "2e", 0.2103, 0.25, 0.3334], ["Te", "2e", 0.0718, 0.25, 0.8291], ["Te", "2e", 0.5927, 0.25, 0.8346], ["Te", "2e", 0.7367, 0.25, 0.4487]], "relaxed_in": "r²SCAN+rVV10", "starting_structure": "a calculated one from the Materials Project"}, "ground_state": {"method": "r²SCAN+rVV10", "program": "dft", "energy_above_hull_meV_per_atom": 13, "magnetic_order": "none"}, "notes_on_the_results": {"notes": ["Its phonons live so long that scattering by electrons, which is left out, may well dominate. So the conductivity may be several times too high, and fall too fast with temperature.", "The direction of the lowest principal value lies along the normal to a and b.", "In r²SCAN+rVV10 the crystal has no gap, or one of under 0.1 eV. Heat that electrons carry, which is most of a good metal's, is left out, and so is their scattering of phonons. In our test, InAs, InSb and black phosphorus, whose calculated gaps are under 0.1 eV, came within 13% of their measured conductivities. Cu, TiC and θ-TaN came within 15% of the lattice's part in published calculations that have that scattering, but W was 4 times as high. Al was about 2 to 3.5 times as high as published even without it. TiN, HfN, TaC and NbC, which were checked for their high values, were 4 to 9 times as high as published lattice parts.", "The conductivity would be 12% higher without four-phonon scattering, and 4% lower in the relaxation-time approximation.", "Our own correction for the longest sound waves, which phono3py's mesh samples poorly, gives 7% of the conductivity.", "A separate calculation of its harmonic spectrum, by frozen waves, found no imaginary mode at its own wavevectors."]}, "run_times": {"this_property": ["Drawing of randomly displaced supercells: 1 s on 4 vCPUs (AMD EPYC).", "r²SCAN+rVV10 single point, 182 runs: from 23 s (24 atoms, 36 k-points) to 1.9 min (40 atoms, 54 k-points) on 16 vCPUs, summing to 3.1 h.", "phono3py and FourPhonon, phonon Boltzmann transport with three-phonon scattering and randomly sampled four-phonon processes, after a fit of force constants to given forces (8 atoms, 1,309 three-phonon q-points): 4.8 min on 16 vCPUs (AMD EPYC).", "Together these used 50 vCPU-hours."]}}